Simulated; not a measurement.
{"formula": "Sr2Pd3AuAl4", "space_group": "P-4m2", "property": "Bader charges", "method": {"name": "r²SCAN, with Bader's analysis of the density", "program": "our DFT code", "known_error": "In our tests on over 100 crystals, our DFT code's and VASP's mean charges of an element differed by 0.01 e in the median, and by about 0.3 e at most, in perchlorates, where our DFT code's match a calculation with all the electrons."}, "notes": ["Sites are numbered by element in the order of the structure's list, and are given only where an element's atoms differ by 0.05 e or more.", "A Bader charge is not an oxidation state: in a salt it's usually smaller, and in an alloy it also counts how the atoms share the space.", "Our own script averages the atoms' charges, and gives any maximum of the density on a bond between two like atoms of a non-metal or metalloid to those atoms.", "Electrons between the atoms, as in an electride, count as an atom's unless the density has a maximum there.", "The values leave out spin–orbit coupling."], "structure": {"cell": {"a": 4.484, "c": 10.145}, "sites": [["Sr", "2g", 0, 0.5, 0.2463], ["Pd", "1a", 0, 0, 0], ["Pd", "2g", 0, 0.5, 0.6248], ["Au", "1b", 0.5, 0.5, 0], ["Al", "1c", 0.5, 0.5, 0.5], ["Al", "1d", 0, 0, 0.5], ["Al", "2g", 0, 0.5, 0.8771]], "relaxed_in": "r²SCAN", "starting_structure": "a calculated one from the Alexandria database"}, "values": {"mean_charges_e": {"Sr": 1.4, "Pd": -2.15, "Au": -1.92, "Al": 1.4}, "charges_of_unlike_sites_e": {"Pd1": -1.5, "Pd2": -2.48, "Al1": 1.32, "Al2": 1.32, "Al3": 1.47}, "mean_basin_volumes_Å3": {"Sr": 18.4, "Pd": 31.1, "Au": 29.9, "Al": 11.0}}, "ground_state": {"method": "r²SCAN", "program": "our DFT code", "energy_above_hull_meV_per_atom": 66, "magnetic_order": "none"}, "run_times": {"this_property": ["Our DFT code, r²SCAN single point with Bader charges (10 atoms, 432 k-points): 43 s on 4 vCPUs (AMD EPYC)."]}}